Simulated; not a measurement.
{"formula": "Mg2CrTi3S8", "space_group": "R-3m", "property": "lattice thermal conductivity", "of": {"temperature_K": 300}, "method": {"name": "harmonic phonons by finite displacements in r²SCAN", "program": "Our DFT code for the forces and phonopy 4.13 for the interpolation, with our own scripts for the force constants and sums", "known_error": "In our tests of r²SCAN, 11 of 136 crystals with a measured structure had an imaginary mode, and in 7 crystals whose lowest mode was at 20i to 73i cm⁻¹, VASP's lay within 9 cm⁻¹ of it."}, "notes": ["The electrons are smeared by 0.15 eV, which weakens any anomaly that comes from the Fermi surface.", "The k-points can move a metal's low modes far: in our tests a denser mesh raised one by half in one metal, and made a large imaginary one real in another.", "Wavevectors q are in the reciprocal axes of the conventional cell.", "The remaining notes are on the crystal's structure and ground state.", "Without a U, r²SCAN can turn an insulating sulfide or selenide with moments into a metal, as r²SCAN did GaV₄S₈ in our tests, though most such metals had no gap in HSE06 either.", "r²SCAN can give a metal moments that are too large, or that the real one lacks, and can choose the wrong order."], "caution": "Some of these results are doubtful; see the notes after them.", "structure": {"cell": {"a": 7.257, "c": 18.107}, "sites": [["Mg", "6c", 0, 0, 0.3747], ["Cr", "3a", 0, 0, 0], ["Ti", "9d", 0.5, 0, 0.5], ["S", "6c", 0, 0, 0.2412], ["S", "18h", 0.1518, 0.8482, 0.0853]], "relaxed_in": "r²SCAN", "starting_structure": "a calculated one from the Materials Project"}, "values": {"conductivity_W_per_m_K": null}, "ground_state": {"method": "r²SCAN", "program": "our DFT code", "energy_above_hull_meV_per_atom": 61, "magnetic_order": "ferromagnetic", "kind_of_order_is_decided_in_this_method": false}, "notes_on_the_results": {"notes": ["No conductivity was calculated, since the Boltzmann equation needs every phonon to be real.", "The imaginary modes weren't calculated again with more k-points, although too few can make one where the bands are steep.", "There are imaginary modes at 2 of the 4 wavevectors that were calculated. The lowest calculated mode is 263i cm⁻¹ at q = (0, 1/2, 1). It has 65% of its kinetic energy on Ti and 29% on S, and moves the atoms mostly perpendicular to c. Ti moves furthest. So in r²SCAN the crystal would distort at 0 K, but that functional can invent such a mode in a magnetic metal. In our test it gave a stable ferromagnet (hcp Co) a mode of about 250i cm⁻¹ in two codes, where PBEsol has a real one at 266 cm⁻¹.", "The remaining notes are on the crystal's structure and ground state.", "The magnetic order is undecided, since the lowest states are too close to rank with confidence."]}, "run_times": {"this_property": ["Our DFT code, r²SCAN single point, 49 runs (spin-polarised): from 15 s (14 atoms, 200 k-points) to 8.3 min (28 atoms, 100 k-points) on 16 vCPUs, summing to 3.2 h.", "phonopy, phonon spectrum and thermal properties from given force constants (14 atoms): 2 s on 4 vCPUs (AMD EPYC).", "phonopy, phonon density of states from given force constants (14 atoms): 1 s on 4 vCPUs (AMD EPYC).", "Together these used 52 vCPU-hours."]}}